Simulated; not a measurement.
{"formula": "Zr5Ga3S", "space_group": "P6_3/mcm", "property": "relaxed structure and formation energy", "method": {"name": "r²SCAN", "program": "dft", "known_error": "On alloys and other crystals with few anions or none in our tests, it missed measured formation enthalpies by 0.05 eV per atom and volumes by 1.5% on average. Its competing phases and elements may have used any of our builds. Put on one zero, their energies agreed within 0.13 meV per atom in nine of ten, but about one magnetic run in fifty ended in another state."}, "notes": ["A learned potential took the relaxation's first steps, and DFT finished it. No distortion of lower symmetry was looked for, except any that an order of spins or orbitals brings, so the crystal may be unstable against one.", "The hull is built from a list of measured and predicted phases of these elements, in the same method. Most of those were relaxed by a learned potential and then loosely by DFT, which in a few left the potential's cell as it was.", "In our tests the cohesive energies of 22 transition metals missed by 0.4 eV per atom on average, and a compound carries its elements' errors in proportion.", "The states at the Fermi level are averaged over about 0.1 eV.", "A label such as Zr1 counts that element's sites, in the structure's order.", "Our list of phases has no other structure of this formula, so none was compared."], "structure": {"cell": {"a": 8.189, "c": 5.969}, "sites": [["Zr", "4d", "1/3", "2/3", 0], ["Zr", "6g", 0.255, 0, 0.25], ["Ga", "6g", 0.6029, 0, 0.25], ["S", "2b", 0, 0, 0]], "relaxed_in": "r²SCAN", "before_relaxation": {"source": "a guess, made by putting other elements into another crystal's structure, and relaxing or resizing it with learned potentials", "space_group": "P6_3/mcm", "cell": {"a": 8.184, "c": 6.058}, "sites": [["Zr", "4d", "1/3", "2/3", 0], ["Zr", "6g", 0.2537, 0, 0.25], ["Ga", "6g", 0.6015, 0, 0.25], ["S", "2b", 0, 0, 0]]}}, "values": {"formation_energy_eV_per_atom": -0.936, "energy_above_hull_meV_per_atom": 0, "cohesive_energy_eV_per_atom": 5.37, "band_gap_eV": 0.0, "states_at_fermi_level_per_eV_per_atom": 0.59, "unenhanced_sommerfeld_coefficient_mJ_per_K2_per_mol_of_atoms": 1.39, "density_g_per_cm3": 6.68, "volume_Å3_per_atom": 19.26, "magnetic_order": "none", "list_of_orders": [{"order": "parallel spins", "energy_meV_per_magnetic_atom": -1.4}, {"order": "no moments", "energy_meV_per_magnetic_atom": 0}], "dimensions_of_bonding": 3, "is_polar": false, "nearest_neighbours_Å": {"Zr–S": 2.57, "Zr–Ga": 2.85}, "neighbours": {"Zr1": "6 Ga at 2.92 Å and 8 Zr (2 at 2.98 and 6 at 3.44 Å)", "Zr2": "2 S at 2.57 Å (71° apart), 5 Ga (3 at 2.85 and 2 at 3.20 Å) and 10 Zr (4 at 3.44, 2 at 3.62 and 4 at 3.64 Å)", "Ga": "9 Zr (3 at 2.85, 4 at 2.92 and 2 at 3.20 Å)", "S": "6 Zr at 2.57 Å [SZr₆ octahedron]"}, "shortest_distances_of_other_pairs_Å": {"Ga–Ga": 3.43}, "lowest_mixture_of_other_formulas": [{"formula": "Zr3Ga2", "space_group": "P4/mbm", "share_of_atoms": 0.556, "formation_energy_eV_per_atom": -0.619, "structure_is_from": "the Materials Project"}, {"formula": "ZrGa", "space_group": "I4_1/amd", "share_of_atoms": 0.222, "formation_energy_eV_per_atom": -0.724, "structure_is_from": "the Materials Project"}, {"formula": "ZrS", "space_group": "P-6m2", "share_of_atoms": 0.222, "formation_energy_eV_per_atom": -1.859, "structure_is_by_analogy": true}], "energy_above_that_mixture_meV_per_atom": -18}, "notes_on_the_results": {"notes": ["The formation energy is relative to ω-Zr (lower in r²SCAN than its usual form), α-Ga and orthorhombic S₈.", "The relaxed crystal is itself among the listed phases, one built by analogy with a form of Zr₅Sn₃S.", "This is the lowest state found from eight collinear starts. The list's distances and energies, per magnetic atom, are from rougher runs with fewer k-points, on the structure relaxed from parallel spins. The differences below zero are too small for those runs to tell, and the lowest had no final run. The atoms that count as magnetic here are 2/5 of the Zr."]}, "run_times": {"relaxation_and_ground_state": ["The learned potential PET-MAD, first guess at the structure, which DFT may not use (18 atoms): 13 s on 4 vCPUs (AMD EPYC).", "r²SCAN single point, 4 runs (18 atoms): from 14 s (150 k-points, light settings) to 31 s (324 k-points) on 4 vCPUs (AMD EPYC), summing to 80 s.", "r²SCAN single point, 10 runs (spin-polarised): from 9 s (18 atoms, 150 k-points, light settings) to 47 s (36 atoms, 108 k-points, light settings) on 16 vCPUs (AMD EPYC), summing to 4.4 min.", "r²SCAN relaxation (18 atoms, 150 k-points, 5 steps): 12 s on 16 vCPUs (AMD EPYC).", "r²SCAN single point with band energies (18 atoms, 175 k-points, bands at 78 k-points): 16 s on 16 vCPUs (AMD EPYC).", "Together these used 85 vCPU-minutes."]}}